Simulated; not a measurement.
{"formula": "La2GeB2O8", "space_group": "Pbcn", "property": "spin–orbit splittings at the band edges", "method": {"name": "r²SCAN with spin–orbit coupling", "program": "dft", "known_error": "In our tests on 11 semiconductors with no atom heavier than tellurium, r²SCAN's split-off energies were typically 5% under the measured ones (in Carrier and Wei, arXiv:cond-mat/0403409), while its gaps are usually too narrow, and its spin splittings have had only one test against measurement (Sakano et al., arXiv:1205.3005)."}, "notes": ["The bands, and so the gap, were made self-consistent with spin–orbit coupling, with no atom moved.", "The crystal has an inversion, which with time reversal keeps every level twofold, so no band's spins are split.", "Coordinates of k are in the reciprocal axes of the conventional cell.", "The remaining notes are on the crystal's structure and ground state.", "The gap in r²SCAN is typically 20 to 30% too narrow, by our tests."], "values": {"r²SCAN_gap_without_the_coupling_eV": 5.3, "r²SCAN_gap_with_the_coupling_eV": 5.29, "valence_top_at": "near k = (0, 0, 0.25)", "conduction_bottom_at": "Γ", "valence_spin_splitting_meV": 0, "valence_spin_splitting_coefficient_α_eV_Å": 0, "conduction_spin_splitting_meV": 0, "conduction_spin_splitting_coefficient_α_eV_Å": 0}, "structure": {"cell": {"a": 13.911, "b": 4.55, "c": 9.665}, "sites": [["La", "8d", 0.1404, 0.041, 0.0263], ["Ge", "4c", 0, 0.5783, 0.25], ["B", "8d", 0.2005, 0.4653, 0.2947], ["O", "8d", 0.0051, 0.2057, 0.8971], ["O", "8d", 0.1056, 0.3588, 0.2338], ["O", "8d", 0.193, 0.4614, 0.4425], ["O", "8d", 0.2226, 0.235, 0.7387]], "relaxed_in": "r²SCAN", "starting_structure": "a guess, made by putting other elements into another crystal's structure, and relaxing or resizing it with learned potentials"}, "ground_state": {"method": "r²SCAN", "program": "dft", "energy_above_hull_meV_per_atom": 2, "magnetic_order": "none"}, "notes_on_the_results": {"notes": ["Without the coupling, neither edge is a threefold level that lies clear of the other bands, so no split-off energy is given."]}, "run_times": {"this_property": ["r²SCAN+SOC single point with band energies (52 atoms, 16 k-points, with a search for the band edges over many further k-points): 53 s on 16 vCPUs (AMD EPYC)."]}}